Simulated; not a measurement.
{"material": "amorphous Hf₀.₉Be₀.₁O₁.₉ on 4H-SiC", "family": "amorphous insulators on GaN and silicon carbide", "design": {"channel": "4H-SiC", "host": "Hf", "guest": "Be", "share": 0.1, "nitrogen": 0}, "what": "one periodic stack of amorphous Hf₀.₉Be₀.₁O₁.₉ and 4H-SiC(0001), with two interfaces", "formula": "Be3Hf29C120H24O73Si120", "method": "Quenched from the melt with the learned potential PET-MAD, and partly relaxed in r²SCAN with the channel's inner planes held. The barriers use this stack's line-up, HSE06 edges for the channel, and dielectric-dependent PBE0 edges for the vibrating glass. The channel is two mirrored halves, whose backs are capped with hydrogen and face each other across a gap.", "check_against_measurements": {"summary": "Barriers for holes were compared with 18 photoemission values from three groups, mostly of simple oxides on GaN. A change of insulator within one group's values was 0.63 eV off, against 1.03 eV for predicting no change, but among the metal oxides alone it was hardly better than predicting no change. Barriers for electrons failed the same check (1.6 eV off, no better than no change), and oxynitrides, the interface's own dipole and the other properties are unchecked.", "properties": {"barrier for holes": {"bar": "missed, with an error in a change of 0.63 eV, where 0.5 was allowed and predicting no change gives 1.03", "least_change_taken_as_resolved": "0.65 eV"}}, "failed": {"barrier for electrons": "an error in a change of 1.63 eV, against a bar of 0.50 and 1.60 for predicting no change"}}, "known_limit": "Against 12 measured cases on GaN and SiC, ten of this method's conduction edges were within about 0.8 eV, as often high as low. MgO's was about 3 eV too low, and that of an oxide of Al and Ti 1.5 eV too high. So a change in the barrier for electrons between insulators was no better than predicting none.", "caveats": ["By our own rule, a cell is partly crystallised if its cations' strongest Bragg peak is over half a perfect crystal's. Glassy ones have 0.15 to 0.4 of it, and some lie between.", "The hybrid's gaps of these glasses can miss those of real films by about 2 eV either way. Silica's is 9.9 eV against a measured 8.9 (Afanas'ev and Stesmans, 2000), and MgO's barriers on GaN are 2.3 eV for holes and 0.1 for electrons, against a measured 1.2 and 2.8 (Supardan and colleagues, 2019)."], "against_photoemission": "This very pair wasn't compared. In the check's HfO₂ on 4H-SiC, the insulator's conduction edge over the channel's valence edge is 0.23 eV above one group's measured value, and the barrier for holes is 0.57 eV above one group's measured value. This design may miss by another amount.", "quench_ps": 13.8, "partly_crystallised": false, "strongest_bragg_peak_of_the_cations": 0.351, "barriers_ev": {"electrons": 1.214, "holes": 1.741}, "r2scan_gap_at_one_k_point_ev": 2.369, "largest_force_left_ev_angstrom": 0.129, "structure_from_learned_potential": {"lattice_angstrom": [[9.228, 5.328, 0.0], [-9.228, 5.328, 0.0], [0.0, 0.0, 43.582]], "sites_fractional": [["Si", 0.0027, 0.5052, 0.627], ["Si", 0.1725, 0.8387, 0.6273], ["Si", 0.0005, 0.9975, 0.6292], ["Si", 0.1701, 0.3359, 0.6293], ["Si", 0.3324, 0.6652, 0.6299], ["Si", 0.3349, 0.1707, 0.6279], ["Si", 0.5018, 0.5045, 0.6291], ["Si", 0.6682, 0.834, 0.6301], ["Si", 0.5023, 0.0065, 0.6289], ["Si", 0.674, 0.3369, 0.6287], ["Si", 0.8318, 0.6676, 0.6295], ["Si", 0.8334, 0.1636, 0.6287], ["C", 0.1699, 0.6696, 0.614], ["C", 0.3367, 0.0045, 0.6135], ["C", 0.1656, 0.1668, 0.6148], ["C", 0.3353, 0.502, 0.6142], ["C", 0.5003, 0.8354, 0.6164], ["C", 0.5052, 0.3376, 0.6155], ["C", 0.6679, 0.6688, 0.6146], ["C", 0.8348, 0.9994, 0.6144], ["C", 0.6699, 0.1691, 0.6142], ["C", 0.8351, 0.5037, 0.6141], ["C", 0.001, 0.8323, 0.6149], ["C", 0.0004, 0.3344, 0.6156], ["Si", 0.1675, 0.6672, 0.5707], ["Si", 0.334, 0.0007, 0.5706], ["Si", 0.166, 0.1665, 0.5712], ["Si", 0.3339, 0.5005, 0.5711], ["Si", 0.4999, 0.8335, 0.5718], ["Si", 0.5011, 0.3343, 0.5714], ["Si", 0.6668, 0.6671, 0.5712], ["Si", 0.8335, 0.9997, 0.5711], ["Si", 0.6671, 0.167, 0.5709], ["Si", 0.8332, 0.5008, 0.5708], ["Si", 0.9997, 0.833, 0.5711], ["Si", 1.0, 0.3331, 0.5713], ["C", 0.1667, 0.5, 0.5567], ["C", 0.3333, 0.8333, 0.5567], ["C", 0.1667, 1.0, 0.5567], ["C", 0.3333, 0.3333, 0.5567], ["C", 0.5, 0.6667, 0.5567], ["C", 0.5, 0.1667, 0.5567], ["C", 0.6667, 0.5, 0.5567], ["C", 0.8333, 0.8333, 0.5567], ["C", 0.6667, 1.0, 0.5567], ["C", 0.8333, 0.3333, 0.5567], ["C", 0.0, 0.6667, 0.5567], ["C", 0.0, 0.1667, 0.5567], ["Si", 0.1667, 0.5, 0.5132], ["Si", 0.3333, 0.8333, 0.5132], ["Si", 0.1667, 1.0, 0.5132], ["Si", 0.3333, 0.3333, 0.5132], ["Si", 0.5, 0.6667, 0.5132], ["Si", 0.5, 0.1667, 0.5132], ["Si", 0.6667, 0.5, 0.5132], ["Si", 0.8333, 0.8333, 0.5132], ["Si", 0.6667, 1.0, 0.5132], ["Si", 0.8333, 0.3333, 0.5132], ["Si", 0.0, 0.6667, 0.5132], ["Si", 0.0, 0.1667, 0.5132], ["C", 0.1667, 0.6667, 0.4988], ["C", 0.3333, 0.0, 0.4988], ["C", 0.1667, 0.1667, 0.4988], ["C", 0.3333, 0.5, 0.4988], ["C", 0.5, 0.8333, 0.4988], ["C", 0.5, 0.3333, 0.4988], ["C", 0.6667, 0.6667, 0.4988], ["C", 0.8333, 0.0, 0.4988], ["C", 0.6667, 0.1667, 0.4988], ["C", 0.8333, 0.5, 0.4988], ["C", 0.0, 0.8333, 0.4988], ["C", 0.0, 0.3333, 0.4988], ["Si", 0.1667, 0.6667, 0.4555], ["Si", 0.3333, 0.0, 0.4555], ["Si", 0.1667, 0.1667, 0.4555], ["Si", 0.3333, 0.5, 0.4555], ["Si", 0.5, 0.8333, 0.4555], ["Si", 0.5, 0.3333, 0.4555], ["Si", 0.6667, 0.6667, 0.4555], ["Si", 0.8333, 0.0, 0.4555], ["Si", 0.6667, 0.1667, 0.4555], ["Si", 0.8333, 0.5, 0.4555], ["Si", 0.0, 0.8333, 0.4555], ["Si", 0.0, 0.3333, 0.4555], ["C", 1.0, 0.5, 0.4412], ["C", 0.1667, 0.8333, 0.4412], ["C", 0.0, 0.0, 0.4412], ["C", 0.1667, 0.3333, 0.4412], ["C", 0.3333, 0.6667, 0.4412], ["C", 0.3333, 0.1667, 0.4412], ["C", 0.5, 0.5, 0.4412], ["C", 0.6667, 0.8333, 0.4412], ["C", 0.5, 1.0, 0.4412], ["C", 0.6667, 0.3333, 0.4412], ["C", 0.8333, 0.6667, 0.4412], ["C", 0.8333, 0.1667, 0.4412], ["Si", 1.0, 0.5, 0.3977], ["Si", 0.1667, 0.8333, 0.3977], ["Si", 0.0, 0.0, 0.3977], ["Si", 0.1667, 0.3333, 0.3977], ["Si", 0.3333, 0.6667, 0.3977], ["Si", 0.3333, 0.1667, 0.3977], ["Si", 0.5, 0.5, 0.3977], ["Si", 0.6667, 0.8333, 0.3977], ["Si", 0.5, 1.0, 0.3977], ["Si", 0.6667, 0.3333, 0.3977], ["Si", 0.8333, 0.6667, 0.3977], ["Si", 0.8333, 0.1667, 0.3977], ["C", 0.1667, 0.6667, 0.3832], ["C", 0.3333, 0.0, 0.3832], ["C", 0.1667, 0.1667, 0.3832], ["C", 0.3333, 0.5, 0.3832], ["C", 0.5, 0.8333, 0.3832], ["C", 0.5, 0.3333, 0.3832], ["C", 0.6667, 0.6667, 0.3832], ["C", 0.8333, 0.0, 0.3832], ["C", 0.6667, 0.1667, 0.3832], ["C", 0.8333, 0.5, 0.3832], ["C", 0.0, 0.8333, 0.3832], ["C", 0.0, 0.3333, 0.3832], ["H", 0.1667, 0.6667, 0.3587], ["H", 0.3333, 0.0, 0.3587], ["H", 0.1667, 0.1667, 0.3587], ["H", 0.3333, 0.5, 0.3587], ["H", 0.5, 0.8333, 0.3587], ["H", 0.5, 0.3333, 0.3587], ["H", 0.6667, 0.6667, 0.3587], ["H", 0.8333, 0.0, 0.3587], ["H", 0.6667, 0.1667, 0.3587], ["H", 0.8333, 0.5, 0.3587], ["H", 0.0, 0.8333, 0.3587], ["H", 0.0, 0.3333, 0.3587], ["Si", 0.0007, 0.5028, 0.0006], ["Si", 0.168, 0.8398, 0.0005], ["Si", 0.0009, 0.0085, 0.9978], ["Si", 0.1658, 0.3378, 0.9987], ["Si", 0.334, 0.6746, 0.9999], ["Si", 0.3358, 0.1712, 0.999], ["Si", 0.5012, 0.5069, 0.9993], ["Si", 0.6644, 0.8413, 0.998], ["Si", 0.4985, 0.0069, 0.9995], ["Si", 0.6647, 0.3395, 0.0001], ["Si", 0.8344, 0.6728, 0.9998], ["Si", 0.8322, 0.1707, 0.0006], ["C", 0.1661, 0.6705, 0.0145], ["C", 0.3333, 0.0047, 0.0147], ["C", 0.1682, 0.1725, 0.0131], ["C", 0.3327, 0.5051, 0.0131], ["C", 0.4994, 0.8397, 0.0142], ["C", 0.4997, 0.3393, 0.0143], ["C", 0.668, 0.6742, 0.0133], ["C", 0.8329, 0.0036, 0.0135], ["C", 0.6653, 0.1721, 0.0142], ["C", 0.8341, 0.505, 0.0142], ["C", 0.0001, 0.8401, 0.0135], ["C", 0.0008, 0.337, 0.0145], ["Si", 0.1667, 0.6672, 0.0578], ["Si", 0.3335, 0.0008, 0.0578], ["Si", 0.1669, 0.1677, 0.0571], ["Si", 0.3331, 0.5006, 0.0572], ["Si", 0.5, 0.8345, 0.0575], ["Si", 0.4998, 0.3342, 0.0576], ["Si", 0.6671, 0.6683, 0.0572], ["Si", 0.8332, 0.0001, 0.0572], ["Si", 0.6661, 0.1674, 0.0577], ["Si", 0.8334, 0.5008, 0.0577], ["Si", 0.9998, 0.8348, 0.0573], ["Si", 0.0004, 0.3339, 0.0578], ["C", 0.1667, 0.5, 0.0721], ["C", 0.3333, 0.8333, 0.0721], ["C", 0.1667, 1.0, 0.0721], ["C", 0.3333, 0.3333, 0.0721], ["C", 0.5, 0.6667, 0.0721], ["C", 0.5, 0.1667, 0.0721], ["C", 0.6667, 0.5, 0.0721], ["C", 0.8333, 0.8333, 0.0721], ["C", 0.6667, 1.0, 0.0721], ["C", 0.8333, 0.3333, 0.0721], ["C", 0.0, 0.6667, 0.0721], ["C", 0.0, 0.1667, 0.0721], ["Si", 0.1667, 0.5, 0.1155], ["Si", 0.3333, 0.8333, 0.1155], ["Si", 0.1667, 1.0, 0.1155], ["Si", 0.3333, 0.3333, 0.1155], ["Si", 0.5, 0.6667, 0.1155], ["Si", 0.5, 0.1667, 0.1155], ["Si", 0.6667, 0.5, 0.1155], ["Si", 0.8333, 0.8333, 0.1155], ["Si", 0.6667, 1.0, 0.1155], ["Si", 0.8333, 0.3333, 0.1155], ["Si", 0.0, 0.6667, 0.1155], ["Si", 0.0, 0.1667, 0.1155], ["C", 0.1667, 0.6667, 0.13], ["C", 0.3333, 0.0, 0.13], ["C", 0.1667, 0.1667, 0.13], ["C", 0.3333, 0.5, 0.13], ["C", 0.5, 0.8333, 0.13], ["C", 0.5, 0.3333, 0.13], ["C", 0.6667, 0.6667, 0.13], ["C", 0.8333, 0.0, 0.13], ["C", 0.6667, 0.1667, 0.13], ["C", 0.8333, 0.5, 0.13], ["C", 0.0, 0.8333, 0.13], ["C", 0.0, 0.3333, 0.13], ["Si", 0.1667, 0.6667, 0.1733], ["Si", 0.3333, 0.0, 0.1733], ["Si", 0.1667, 0.1667, 0.1733], ["Si", 0.3333, 0.5, 0.1733], ["Si", 0.5, 0.8333, 0.1733], ["Si", 0.5, 0.3333, 0.1733], ["Si", 0.6667, 0.6667, 0.1733], ["Si", 0.8333, 0.0, 0.1733], ["Si", 0.6667, 0.1667, 0.1733], ["Si", 0.8333, 0.5, 0.1733], ["Si", 0.0, 0.8333, 0.1733], ["Si", 0.0, 0.3333, 0.1733], ["C", 1.0, 0.5, 0.1876], ["C", 0.1667, 0.8333, 0.1876], ["C", 0.0, 0.0, 0.1876], ["C", 0.1667, 0.3333, 0.1876], ["C", 0.3333, 0.6667, 0.1876], ["C", 0.3333, 0.1667, 0.1876], ["C", 0.5, 0.5, 0.1876], ["C", 0.6667, 0.8333, 0.1876], ["C", 0.5, 1.0, 0.1876], ["C", 0.6667, 0.3333, 0.1876], ["C", 0.8333, 0.6667, 0.1876], ["C", 0.8333, 0.1667, 0.1876], ["Si", 1.0, 0.5, 0.2311], ["Si", 0.1667, 0.8333, 0.2311], ["Si", 0.0, 0.0, 0.2311], ["Si", 0.1667, 0.3333, 0.2311], ["Si", 0.3333, 0.6667, 0.2311], ["Si", 0.3333, 0.1667, 0.2311], ["Si", 0.5, 0.5, 0.2311], ["Si", 0.6667, 0.8333, 0.2311], ["Si", 0.5, 1.0, 0.2311], ["Si", 0.6667, 0.3333, 0.2311], ["Si", 0.8333, 0.6667, 0.2311], ["Si", 0.8333, 0.1667, 0.2311], ["C", 0.1667, 0.6667, 0.2456], ["C", 0.3333, 0.0, 0.2456], ["C", 0.1667, 0.1667, 0.2456], ["C", 0.3333, 0.5, 0.2456], ["C", 0.5, 0.8333, 0.2456], ["C", 0.5, 0.3333, 0.2456], ["C", 0.6667, 0.6667, 0.2456], ["C", 0.8333, 0.0, 0.2456], ["C", 0.6667, 0.1667, 0.2456], ["C", 0.8333, 0.5, 0.2456], ["C", 0.0, 0.8333, 0.2456], ["C", 0.0, 0.3333, 0.2456], ["H", 0.1667, 0.6667, 0.2701], ["H", 0.3333, 0.0, 0.2701], ["H", 0.1667, 0.1667, 0.2701], ["H", 0.3333, 0.5, 0.2701], ["H", 0.5, 0.8333, 0.2701], ["H", 0.5, 0.3333, 0.2701], ["H", 0.6667, 0.6667, 0.2701], ["H", 0.8333, 0.0, 0.2701], ["H", 0.6667, 0.1667, 0.2701], ["H", 0.8333, 0.5, 0.2701], ["H", 0.0, 0.8333, 0.2701], ["H", 0.0, 0.3333, 0.2701], ["O", 0.174, 0.533, 0.7219], ["O", 0.9988, 0.9535, 0.773], ["O", 0.0121, 0.7773, 0.8979], ["Hf", 0.3296, 0.0357, 0.6957], ["O", 0.2188, 0.1327, 0.9085], ["O", 0.9076, 0.0237, 0.8932], ["Be", 0.4502, 0.0127, 0.792], ["O", 0.645, 0.1729, 0.9086], ["O", 0.2616, 0.5555, 0.7938], ["Hf", 0.4229, 0.1338, 0.9226], ["O", 0.4081, 0.6669, 0.9085], ["Hf", 0.6488, 0.6021, 0.7056], ["O", 0.2064, 0.323, 0.7286], ["O", 0.003, 0.5014, 0.9621], ["Hf", 0.6668, 0.5796, 0.822], ["O", 0.3341, 0.8505, 0.7144], ["O", 0.7395, 0.5475, 0.7411], ["O", 0.1842, 0.346, 0.6662], ["O", 0.5105, 0.1722, 0.7207], ["Hf", 0.4837, 0.8318, 0.7361], ["O", 0.4821, 0.4161, 0.7207], ["O", 0.0081, 0.7158, 0.7124], ["O", 0.441, 0.8708, 0.7769], ["O", 0.8273, 0.4994, 0.9141], ["O", 0.1049, 0.59, 0.9067], ["O", 0.9382, 0.2693, 0.9069], ["Hf", 0.1442, 0.1329, 0.7508], ["O", 0.2234, 0.3713, 0.9012], ["Hf", 0.8067, 0.3094, 0.9344], ["O", 0.5072, 0.4892, 0.7877], ["O", 0.6156, 0.9233, 0.8893], ["O", 0.0858, 0.716, 0.7758], ["O", 0.2347, 0.2741, 0.8374], ["O", 0.5024, 0.5167, 0.6669], ["O", 0.8358, 0.812, 0.7163], ["O", 0.486, 0.5164, 0.8513], ["Hf", 0.0188, 0.3371, 0.7448], ["O", 0.1586, 0.3424, 0.9602], ["Hf", 0.1588, 0.6756, 0.6956], ["Hf", 0.9516, 0.5497, 0.8699], ["O", 0.833, 0.1801, 0.9635], ["O", 0.8194, 0.1429, 0.6668], ["O", 0.7085, 0.3444, 0.6669], ["O", 0.3343, 0.683, 0.9616], ["O", 0.6831, 0.6889, 0.9014], ["O", 0.5641, 0.1693, 0.7826], ["O", 0.9494, 0.132, 0.7283], ["Hf", 0.5498, 0.351, 0.7621], ["O", 0.5083, 0.0349, 0.6665], ["O", 0.3346, 0.1708, 0.6648], ["Hf", 0.0609, 0.1626, 0.9248], ["O", 0.093, 0.2565, 0.7806], ["O", 0.8508, 0.3467, 0.8535], ["O", 0.6622, 0.995, 0.719], ["Hf", 0.5063, 0.8652, 0.9319], ["O", 0.3109, 0.648, 0.6675], ["Be", 0.9378, 0.7847, 0.6912], ["Hf", 0.6701, 0.1707, 0.6982], ["O", 0.712, 0.7958, 0.8421], ["O", 0.8178, 0.6175, 0.8547], ["O", 0.6468, 0.8501, 0.9607], ["Hf", 0.7903, 0.1268, 0.8737], ["O", 0.8224, 0.6635, 0.6679], ["O", 0.1632, 0.8332, 0.9631], ["O", 0.4011, 0.7694, 0.8451], ["Hf", 0.3379, 0.2962, 0.8758], ["O", 0.5067, 0.3556, 0.9088], ["O", 0.6667, 0.3475, 0.9621], ["O", 0.792, 0.7328, 0.7917], ["O", 0.0997, 0.6468, 0.8399], ["O", 0.5035, 0.6671, 0.7203], ["Hf", 0.2369, 0.7229, 0.8062], ["O", 0.9865, 0.9747, 0.6671], ["O", 0.0052, 0.0263, 0.9605], ["O", 0.0029, 0.9318, 0.842], ["Hf", 0.0192, 0.6844, 0.9362], ["O", 0.189, 0.8493, 0.6651], ["Hf", 0.2202, 0.5181, 0.9285], ["Hf", 0.3228, 0.4688, 0.6992], ["O", 0.1703, 0.0109, 0.7204], ["O", 0.8833, 0.3227, 0.7767], ["Hf", 0.6525, 0.5303, 0.9304], ["Hf", 0.9327, 0.7398, 0.7577], ["Hf", 0.8406, 0.9883, 0.6955], ["O", 0.5122, 0.5168, 0.962], ["O", 0.3488, 0.1674, 0.9622], ["Hf", 0.7485, 0.2646, 0.8109], ["O", 0.6781, 0.8349, 0.6674], ["O", 0.7008, 0.4245, 0.8032], ["O", 0.0012, 0.5206, 0.6653], ["O", 0.4024, 0.1447, 0.8713], ["Be", 0.862, 0.4287, 0.6838], ["Hf", 0.8774, 0.8269, 0.878], ["Hf", 0.2895, 0.3865, 0.8001], ["O", 0.3336, 0.2322, 0.7729], ["Hf", 0.5232, 0.713, 0.8689], ["O", 0.851, 0.1041, 0.8298], ["Hf", 0.8853, 0.9478, 0.8124], ["Hf", 0.4263, 0.9746, 0.8597], ["O", 0.4938, 0.0098, 0.9615], ["O", 0.6194, 0.0991, 0.8427], ["O", 0.858, 0.3441, 0.7127], ["O", 0.3734, 0.9299, 0.907], ["O", 0.333, 0.9488, 0.8178], ["O", 0.8395, 0.6656, 0.9612]]}, "structure_after_r2scan": {"lattice_angstrom": [[9.228, 5.328, 0.0], [-9.228, 5.328, 0.0], [0.0, 0.0, 43.582]], "sites_fractional": [["Si", 0.0019, 0.5018, 0.6274], ["Si", 0.1715, 0.8353, 0.6277], ["Si", 0.0006, 0.9975, 0.6285], ["Si", 0.17, 0.3324, 0.6305], ["Si", 0.332, 0.6623, 0.6301], ["Si", 0.3351, 0.168, 0.6281], ["Si", 0.5007, 0.501, 0.6297], ["Si", 0.6674, 0.8314, 0.6299], ["Si", 0.5023, 0.0034, 0.6291], ["Si", 0.6743, 0.3339, 0.6293], ["Si", 0.8317, 0.6646, 0.6296], ["Si", 0.8326, 0.1603, 0.6291], ["C", 0.1689, 0.6667, 0.6142], ["C", 0.3362, 0.0016, 0.6138], ["C", 0.1669, 0.166, 0.6147], ["C", 0.3343, 0.4987, 0.6148], ["C", 0.4996, 0.8327, 0.6164], ["C", 0.5054, 0.3352, 0.6158], ["C", 0.6671, 0.6657, 0.6149], ["C", 0.8338, 0.9973, 0.6141], ["C", 0.6696, 0.1667, 0.6145], ["C", 0.8349, 0.501, 0.6143], ["C", 0.0008, 0.8306, 0.6151], ["C", 0.0007, 0.3316, 0.6162], ["Si", 0.1673, 0.6667, 0.5709], ["Si", 0.3339, 0.0002, 0.5708], ["Si", 0.1664, 0.1667, 0.5713], ["Si", 0.3335, 0.4997, 0.5714], ["Si", 0.4997, 0.833, 0.5719], ["Si", 0.5014, 0.334, 0.5716], ["Si", 0.6667, 0.6665, 0.5714], ["Si", 0.8332, 0.9994, 0.5711], ["Si", 0.6671, 0.1666, 0.5711], ["Si", 0.8331, 0.5002, 0.5709], ["Si", 0.9997, 0.8325, 0.5713], ["Si", 0.0002, 0.3325, 0.5716], ["C", 0.1667, 0.5, 0.5567], ["C", 0.3333, 0.8333, 0.5567], ["C", 0.1667, 1.0, 0.5567], ["C", 0.3333, 0.3333, 0.5567], ["C", 0.5, 0.6667, 0.5567], ["C", 0.5, 0.1667, 0.5567], ["C", 0.6667, 0.5, 0.5567], ["C", 0.8333, 0.8333, 0.5567], ["C", 0.6667, 1.0, 0.5567], ["C", 0.8333, 0.3333, 0.5567], ["C", 0.0, 0.6667, 0.5567], ["C", 0.0, 0.1667, 0.5567], ["Si", 0.1667, 0.5, 0.5132], ["Si", 0.3333, 0.8333, 0.5132], ["Si", 0.1667, 1.0, 0.5132], ["Si", 0.3333, 0.3333, 0.5132], ["Si", 0.5, 0.6667, 0.5132], ["Si", 0.5, 0.1667, 0.5132], ["Si", 0.6667, 0.5, 0.5132], ["Si", 0.8333, 0.8333, 0.5132], ["Si", 0.6667, 1.0, 0.5132], ["Si", 0.8333, 0.3333, 0.5132], ["Si", 0.0, 0.6667, 0.5132], ["Si", 0.0, 0.1667, 0.5132], ["C", 0.1667, 0.6667, 0.4988], ["C", 0.3333, 0.0, 0.4988], ["C", 0.1667, 0.1667, 0.4988], ["C", 0.3333, 0.5, 0.4988], ["C", 0.5, 0.8333, 0.4988], ["C", 0.5, 0.3333, 0.4988], ["C", 0.6667, 0.6667, 0.4988], ["C", 0.8333, 0.0, 0.4988], ["C", 0.6667, 0.1667, 0.4988], ["C", 0.8333, 0.5, 0.4988], ["C", 0.0, 0.8333, 0.4988], ["C", 0.0, 0.3333, 0.4988], ["Si", 0.1667, 0.6667, 0.4555], ["Si", 0.3333, 0.0, 0.4555], ["Si", 0.1667, 0.1667, 0.4555], ["Si", 0.3333, 0.5, 0.4555], ["Si", 0.5, 0.8333, 0.4555], ["Si", 0.5, 0.3333, 0.4555], ["Si", 0.6667, 0.6667, 0.4555], ["Si", 0.8333, 0.0, 0.4555], ["Si", 0.6667, 0.1667, 0.4555], ["Si", 0.8333, 0.5, 0.4555], ["Si", 0.0, 0.8333, 0.4555], ["Si", 0.0, 0.3333, 0.4555], ["C", 1.0, 0.5, 0.4412], ["C", 0.1667, 0.8333, 0.4412], ["C", 0.0, 0.0, 0.4412], ["C", 0.1667, 0.3333, 0.4412], ["C", 0.3333, 0.6667, 0.4412], ["C", 0.3333, 0.1667, 0.4412], ["C", 0.5, 0.5, 0.4412], ["C", 0.6667, 0.8333, 0.4412], ["C", 0.5, 1.0, 0.4412], ["C", 0.6667, 0.3333, 0.4412], ["C", 0.8333, 0.6667, 0.4412], ["C", 0.8333, 0.1667, 0.4412], ["Si", 1.0, 0.5, 0.3977], ["Si", 0.1667, 0.8333, 0.3977], ["Si", 0.0, 0.0, 0.3977], ["Si", 0.1667, 0.3333, 0.3977], ["Si", 0.3333, 0.6667, 0.3977], ["Si", 0.3333, 0.1667, 0.3977], ["Si", 0.5, 0.5, 0.3977], ["Si", 0.6667, 0.8333, 0.3977], ["Si", 0.5, 1.0, 0.3977], ["Si", 0.6667, 0.3333, 0.3977], ["Si", 0.8333, 0.6667, 0.3977], ["Si", 0.8333, 0.1667, 0.3977], ["C", 0.1667, 0.6667, 0.3832], ["C", 0.3333, 0.0, 0.3832], ["C", 0.1667, 0.1667, 0.3832], ["C", 0.3333, 0.5, 0.3832], ["C", 0.5, 0.8333, 0.3832], ["C", 0.5, 0.3333, 0.3832], ["C", 0.6667, 0.6667, 0.3832], ["C", 0.8333, 0.0, 0.3832], ["C", 0.6667, 0.1667, 0.3832], ["C", 0.8333, 0.5, 0.3832], ["C", 0.0, 0.8333, 0.3832], ["C", 0.0, 0.3333, 0.3832], ["H", 0.1667, 0.6667, 0.3587], ["H", 0.3333, 0.0, 0.3587], ["H", 0.1667, 0.1667, 0.3587], ["H", 0.3333, 0.5, 0.3587], ["H", 0.5, 0.8333, 0.3587], ["H", 0.5, 0.3333, 0.3587], ["H", 0.6667, 0.6667, 0.3587], ["H", 0.8333, 0.0, 0.3587], ["H", 0.6667, 0.1667, 0.3587], ["H", 0.8333, 0.5, 0.3587], ["H", 0.0, 0.8333, 0.3587], ["H", 0.0, 0.3333, 0.3587], ["Si", 0.9979, 0.4971, 0.0008], ["Si", 0.1651, 0.8338, 0.0003], ["Si", 0.999, 0.003, 0.9982], ["Si", 0.1635, 0.3317, 0.9988], ["Si", 0.3311, 0.6679, 0.9998], ["Si", 0.3342, 0.1656, 0.9991], ["Si", 0.4997, 0.501, 0.9992], ["Si", 0.6628, 0.8356, 0.9983], ["Si", 0.4955, 0.0002, 0.9996], ["Si", 0.6635, 0.3338, 0.0004], ["Si", 0.8326, 0.6666, 0.9995], ["Si", 0.8302, 0.1652, 0.0012], ["C", 0.1644, 0.6658, 0.0143], ["C", 0.3308, 0.9991, 0.0146], ["C", 0.1669, 0.1675, 0.0132], ["C", 0.3313, 0.4999, 0.013], ["C", 0.4971, 0.8339, 0.0141], ["C", 0.4982, 0.3343, 0.0142], ["C", 0.6665, 0.6691, 0.0131], ["C", 0.8313, 0.9987, 0.0138], ["C", 0.6629, 0.1664, 0.0143], ["C", 0.8322, 0.5001, 0.0144], ["C", 0.998, 0.8349, 0.0133], ["C", 0.999, 0.3321, 0.0147], ["Si", 0.1664, 0.6665, 0.0577], ["Si", 0.3329, 0.9997, 0.0576], ["Si", 0.1667, 0.1669, 0.057], ["Si", 0.3328, 0.4996, 0.0571], ["Si", 0.4994, 0.8335, 0.0575], ["Si", 0.4995, 0.3334, 0.0575], ["Si", 0.667, 0.6675, 0.0571], ["Si", 0.8329, 0.9991, 0.0573], ["Si", 0.6654, 0.1663, 0.0577], ["Si", 0.833, 0.5, 0.0577], ["Si", 0.9993, 0.8338, 0.0572], ["Si", 0.0002, 0.3331, 0.0578], ["C", 0.1667, 0.5, 0.0721], ["C", 0.3333, 0.8333, 0.0721], ["C", 0.1667, 1.0, 0.0721], ["C", 0.3333, 0.3333, 0.0721], ["C", 0.5, 0.6667, 0.0721], ["C", 0.5, 0.1667, 0.0721], ["C", 0.6667, 0.5, 0.0721], ["C", 0.8333, 0.8333, 0.0721], ["C", 0.6667, 1.0, 0.0721], ["C", 0.8333, 0.3333, 0.0721], ["C", 0.0, 0.6667, 0.0721], ["C", 0.0, 0.1667, 0.0721], ["Si", 0.1667, 0.5, 0.1155], ["Si", 0.3333, 0.8333, 0.1155], ["Si", 0.1667, 1.0, 0.1155], ["Si", 0.3333, 0.3333, 0.1155], ["Si", 0.5, 0.6667, 0.1155], ["Si", 0.5, 0.1667, 0.1155], ["Si", 0.6667, 0.5, 0.1155], ["Si", 0.8333, 0.8333, 0.1155], ["Si", 0.6667, 1.0, 0.1155], ["Si", 0.8333, 0.3333, 0.1155], ["Si", 0.0, 0.6667, 0.1155], ["Si", 0.0, 0.1667, 0.1155], ["C", 0.1667, 0.6667, 0.13], ["C", 0.3333, 0.0, 0.13], ["C", 0.1667, 0.1667, 0.13], ["C", 0.3333, 0.5, 0.13], ["C", 0.5, 0.8333, 0.13], ["C", 0.5, 0.3333, 0.13], ["C", 0.6667, 0.6667, 0.13], ["C", 0.8333, 0.0, 0.13], ["C", 0.6667, 0.1667, 0.13], ["C", 0.8333, 0.5, 0.13], ["C", 0.0, 0.8333, 0.13], ["C", 0.0, 0.3333, 0.13], ["Si", 0.1667, 0.6667, 0.1733], ["Si", 0.3333, 0.0, 0.1733], ["Si", 0.1667, 0.1667, 0.1733], ["Si", 0.3333, 0.5, 0.1733], ["Si", 0.5, 0.8333, 0.1733], ["Si", 0.5, 0.3333, 0.1733], ["Si", 0.6667, 0.6667, 0.1733], ["Si", 0.8333, 0.0, 0.1733], ["Si", 0.6667, 0.1667, 0.1733], ["Si", 0.8333, 0.5, 0.1733], ["Si", 0.0, 0.8333, 0.1733], ["Si", 0.0, 0.3333, 0.1733], ["C", 1.0, 0.5, 0.1876], ["C", 0.1667, 0.8333, 0.1876], ["C", 0.0, 0.0, 0.1876], ["C", 0.1667, 0.3333, 0.1876], ["C", 0.3333, 0.6667, 0.1876], ["C", 0.3333, 0.1667, 0.1876], ["C", 0.5, 0.5, 0.1876], ["C", 0.6667, 0.8333, 0.1876], ["C", 0.5, 1.0, 0.1876], ["C", 0.6667, 0.3333, 0.1876], ["C", 0.8333, 0.6667, 0.1876], ["C", 0.8333, 0.1667, 0.1876], ["Si", 1.0, 0.5, 0.2311], ["Si", 0.1667, 0.8333, 0.2311], ["Si", 0.0, 0.0, 0.2311], ["Si", 0.1667, 0.3333, 0.2311], ["Si", 0.3333, 0.6667, 0.2311], ["Si", 0.3333, 0.1667, 0.2311], ["Si", 0.5, 0.5, 0.2311], ["Si", 0.6667, 0.8333, 0.2311], ["Si", 0.5, 1.0, 0.2311], ["Si", 0.6667, 0.3333, 0.2311], ["Si", 0.8333, 0.6667, 0.2311], ["Si", 0.8333, 0.1667, 0.2311], ["C", 0.1667, 0.6667, 0.2456], ["C", 0.3333, 0.0, 0.2456], ["C", 0.1667, 0.1667, 0.2456], ["C", 0.3333, 0.5, 0.2456], ["C", 0.5, 0.8333, 0.2456], ["C", 0.5, 0.3333, 0.2456], ["C", 0.6667, 0.6667, 0.2456], ["C", 0.8333, 0.0, 0.2456], ["C", 0.6667, 0.1667, 0.2456], ["C", 0.8333, 0.5, 0.2456], ["C", 0.0, 0.8333, 0.2456], ["C", 0.0, 0.3333, 0.2456], ["H", 0.1667, 0.6667, 0.2701], ["H", 0.3333, 0.0, 0.2701], ["H", 0.1667, 0.1667, 0.2701], ["H", 0.3333, 0.5, 0.2701], ["H", 0.5, 0.8333, 0.2701], ["H", 0.5, 0.3333, 0.2701], ["H", 0.6667, 0.6667, 0.2701], ["H", 0.8333, 0.0, 0.2701], ["H", 0.6667, 0.1667, 0.2701], ["H", 0.8333, 0.5, 0.2701], ["H", 0.0, 0.8333, 0.2701], ["H", 0.0, 0.3333, 0.2701], ["O", 0.1684, 0.5188, 0.7213], ["O", 0.0037, 0.9182, 0.7707], ["O", 0.0049, 0.7555, 0.8962], ["Hf", 0.3321, 0.0281, 0.6949], ["O", 0.2147, 0.1136, 0.9086], ["O", 0.9046, 0.0044, 0.8931], ["Be", 0.4352, 0.9772, 0.7921], ["O", 0.6368, 0.1521, 0.9099], ["O", 0.2018, 0.4921, 0.7885], ["Hf", 0.4136, 0.1128, 0.923], ["O", 0.4079, 0.6479, 0.909], ["Hf", 0.6385, 0.5841, 0.7056], ["O", 0.2132, 0.3273, 0.7392], ["O", 0.9965, 0.4918, 0.9623], ["Hf", 0.6579, 0.5616, 0.8212], ["O", 0.3329, 0.8423, 0.7152], ["O", 0.7242, 0.5219, 0.7407], ["O", 0.1823, 0.3357, 0.6679], ["O", 0.5113, 0.1632, 0.7215], ["Hf", 0.4845, 0.8217, 0.7352], ["O", 0.4678, 0.3968, 0.7204], ["O", 0.0015, 0.6934, 0.7142], ["O", 0.4324, 0.8375, 0.7768], ["O", 0.8223, 0.4833, 0.9137], ["O", 0.0984, 0.5698, 0.9069], ["O", 0.9312, 0.2499, 0.907], ["Hf", 0.1278, 0.1031, 0.7485], ["O", 0.2198, 0.3513, 0.9011], ["Hf", 0.8017, 0.294, 0.9344], ["O", 0.4872, 0.4574, 0.7886], ["O", 0.6097, 0.9024, 0.8897], ["O", 0.0648, 0.6731, 0.778], ["O", 0.2393, 0.2652, 0.8365], ["O", 0.4984, 0.5082, 0.6675], ["O", 0.8282, 0.7953, 0.716], ["O", 0.4921, 0.4976, 0.8541], ["Hf", 0.0173, 0.3288, 0.7484], ["O", 0.1552, 0.3325, 0.9603], ["Hf", 0.1604, 0.6664, 0.6955], ["Hf", 0.9416, 0.5281, 0.8701], ["O", 0.8285, 0.1706, 0.9642], ["O", 0.8165, 0.1363, 0.6671], ["O", 0.7104, 0.3388, 0.6676], ["O", 0.329, 0.6712, 0.9614], ["O", 0.6859, 0.6736, 0.9012], ["O", 0.5459, 0.1374, 0.7839], ["O", 0.9596, 0.1303, 0.7263], ["Hf", 0.5355, 0.3222, 0.7624], ["O", 0.509, 0.0288, 0.6669], ["O", 0.3369, 0.1665, 0.6651], ["Hf", 0.0574, 0.1465, 0.9243], ["O", 0.0537, 0.1792, 0.7846], ["O", 0.8341, 0.3242, 0.854], ["O", 0.6657, 0.9886, 0.7202], ["Hf", 0.5003, 0.8482, 0.9324], ["O", 0.3101, 0.6437, 0.6677], ["Be", 0.9264, 0.7562, 0.6942], ["Hf", 0.6734, 0.1639, 0.6989], ["O", 0.7083, 0.7771, 0.8418], ["O", 0.8166, 0.5999, 0.852], ["O", 0.6438, 0.8409, 0.9611], ["Hf", 0.7812, 0.1044, 0.8744], ["O", 0.821, 0.6551, 0.6681], ["O", 0.1568, 0.8227, 0.9627], ["O", 0.3936, 0.7379, 0.8441], ["Hf", 0.3383, 0.2801, 0.8755], ["O", 0.5021, 0.3354, 0.9093], ["O", 0.6671, 0.3397, 0.9623], ["O", 0.7793, 0.7189, 0.7907], ["O", 0.0975, 0.6147, 0.8409], ["O", 0.4966, 0.6521, 0.7207], ["Hf", 0.2232, 0.6837, 0.8061], ["O", 0.9877, 0.9849, 0.666], ["O", 0.003, 0.0178, 0.9608], ["O", 0.0011, 0.9205, 0.8398], ["Hf", 0.0159, 0.6712, 0.9358], ["O", 0.1882, 0.8413, 0.6655], ["Hf", 0.2186, 0.502, 0.928], ["Hf", 0.3134, 0.4499, 0.7024], ["O", 0.1623, 0.997, 0.7161], ["O", 0.8658, 0.2856, 0.7781], ["Hf", 0.6489, 0.5139, 0.9305], ["Hf", 0.919, 0.7053, 0.759], ["Hf", 0.8408, 0.9777, 0.6947], ["O", 0.5108, 0.5069, 0.9619], ["O", 0.3475, 0.1589, 0.9623], ["Hf", 0.7305, 0.2374, 0.8122], ["O", 0.6751, 0.8311, 0.6673], ["O", 0.6878, 0.4007, 0.8022], ["O", 0.0003, 0.5149, 0.6656], ["O", 0.3934, 0.1214, 0.8707], ["Be", 0.8639, 0.4208, 0.6846], ["Hf", 0.8737, 0.8102, 0.8758], ["Hf", 0.2645, 0.3431, 0.7961], ["O", 0.319, 0.1965, 0.771], ["Hf", 0.5228, 0.6944, 0.869], ["O", 0.838, 0.08, 0.8313], ["Hf", 0.8946, 0.9468, 0.8094], ["Hf", 0.4101, 0.9465, 0.8594], ["O", 0.4866, 0.996, 0.9615], ["O", 0.6046, 0.0724, 0.8436], ["O", 0.8606, 0.337, 0.714], ["O", 0.3648, 0.9077, 0.9068], ["O", 0.3163, 0.911, 0.8173], ["O", 0.837, 0.6542, 0.961]]}, "definitions": "The barrier for holes is the channel's valence edge less the insulator's, and that for electrons is the insulator's conduction edge less the channel's. By our own rule, the glass's valence edge passes over one filled level for every 20 anions, which in oxides usually puts it 0.2 to 0.7 eV under the highest, and with nitrogen can put it further. Its conduction edge passes over up to as many empty levels that are spread over fewer than ten atoms.", "run_times": ["r²SCAN and HSE06 on the channel's crystal (8 atoms): 8 s on 16 vCPUs (Intel Xeon).", "melt, quench and vibrations of the glass with PET-MAD, 6 runs (104 atoms): 2,281 to 2,843 s each on 4 vCPUs (AMD EPYC).", "r²SCAN relaxation of the glass in the DFT code, 6 runs (104 atoms): 133 to 531 s each on 16 vCPUs (AMD EPYC).", "levels of the glass in the DFT code, once with HSE06 and twice with dielectric-dependent PBE0, 6 runs (104 atoms): 481 to 760 s each on 16 vCPUs (AMD EPYC).", "melt and quench of the insulator on the channel with PET-MAD, 10 runs (273 atoms): 1,075 to 2,692 s each on 16 vCPUs (AMD EPYC).", "r²SCAN relaxation of the stack in the DFT code, 10 runs (369 atoms): 225 to 650 s each on 16 vCPUs (AMD EPYC, Intel Xeon)."]}